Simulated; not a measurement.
{"formula": "OsOF4", "space_group": "P2_12_12_1", "property": "magnetic ground state among collinear orders", "method": {"name": "r²SCAN+rVV10", "program": "dft", "known_error": "On insulators without a U in our tests, it told rightly whether a magnet has a net moment or is an antiferromagnet in 124 of 135, missed measured ordered moments by 0.4 μB on average, and gave an order to 9 of 22 that really have none. Its competing phases and elements may have used any of our builds. Put on one zero, their energies agreed within 0.13 meV per atom in nine of ten, but about one magnetic run in fifty ended in another state."}, "notes": ["The values leave out spin–orbit coupling.", "A real form can lie above another if it is made at high pressure or temperature. DFT can also misrank two forms, as r²SCAN puts rutile above anatase, and hcp Co above bcc."], "caution": "Some of these results are doubtful; see the notes after them.", "values": {"magnetic_order": "none", "kind_of_order_is_decided_in_this_method": true, "net_moment_μB_per_formula_unit": 0.0}, "structure": {"cell": {"a": 5.401, "b": 9.471, "c": 12.445}, "sites": [["Os", "4a", 0.114, 0.2318, 0.2942], ["Os", "4a", 0.1497, 0.4828, 0.988], ["O", "4a", 0.0792, 0.5735, 0.5297], ["O", "4a", 0.1445, 0.819, 0.2282], ["F", "4a", 0.0657, 0.8436, 0.464], ["F", "4a", 0.1094, 0.1022, 0.5488], ["F", "4a", 0.0909, 0.5749, 0.1356], ["F", "4a", 0.1288, 0.1124, 0.1756], ["F", "4a", 0.1365, 0.4021, 0.8519], ["F", "4a", 0.1551, 0.3437, 0.4327], ["F", "4a", 0.1296, 0.869, 0.8573], ["F", "4a", 0.1556, 0.651, 0.7291]], "relaxed_in": "r²SCAN+rVV10", "starting_structure": "a calculated one from the Materials Project"}, "ground_state": {"method": "r²SCAN+rVV10", "program": "dft", "energy_above_hull_meV_per_atom": 60}, "notes_on_the_results": {"notes": ["The crystal lies 60 meV per atom above another structure of this formula, one built by analogy with a form of WOF₄, in space group C2/m.", "No moments survive from a start with parallel spins.", "At its size, the gap in r²SCAN+rVV10 is typically 20 to 40% too narrow, by our tests, and can be under half the real one."]}}